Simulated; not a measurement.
{"formula": "CaIn2Ge", "space_group": "P4/mmm", "property": "optical response and colour of a metal", "method": {"name": "r²SCAN", "program": "dft", "known_error": "In our tests on 21 metals, its reflectance near 633 nm missed the measured one by 4 percentage points in the median, but by 19 to 28 in copper, TiN and AuAl₂, and in an earlier test by 38 in VN."}, "notes": ["The spectrum is that of independent particles, without local fields or spin–orbit coupling. The free electrons' damping isn't calculated, but taken as 0.1 eV. The transitions between bands are smeared by 0.1 eV, and their lifetimes, which would smooth peaks and dips, are left out.", "A reflectance is a flat surface's at normal incidence, and the colour is that of its mirror reflection in daylight. They and ε are means over polarisations. The film is free-standing and has that mean ε, and the sunlight is AM1.5G. The sphere is far smaller than the wavelength, and a value for a range is a mean over photon energy.", "The lowest plasmon is taken as the first energy at which ε₁ rises through zero with an ε₂ under 2, or under 5 if that zero is sharp. The strongest peak of energy loss can lie far higher. Over 8 eV ε₁ often grazes zero, so the plasmon can be many eV wide, and another zero could have counted. Its energy hasn't been tested against measurement."], "structure": {"cell": {"a": 4.422, "c": 4.874}, "sites": [["Ca", "1a", 0, 0, 0], ["In", "2e", 0, 0.5, 0.5], ["Ge", "1c", 0.5, 0.5, 0]], "relaxed_in": "r²SCAN", "starting_structure": "a calculated one from the Alexandria database"}, "values": {"unscreened_plasma_energy_of_free_electrons_eV": 7.9, "least_unscreened_plasma_energy_over_polarisations_eV": 7.56, "polarisation_of_plasmon_and_onset": "along c", "lowest_plasmon_eV": 12.09, "interband_onset_eV": null, "reflectance_percent": {"450 nm": 73, "550 nm": 76, "633 nm": 78, "650 nm": 78}, "permittivity_at_633_nm": {"ε1": -23, "ε2": 18}, "interband_ε2": {"0.5 eV": 37, "0.75 eV": 29, "1 eV": 29, "1.25 eV": 27, "1.5 eV": 24, "2 eV": 16, "3 eV": 8.3, "5 eV": 3.9}, "plasmonic_quality_−ε1/ε2_at_633_nm": 1.2, "colour_CIELAB": {"L*": 90, "a*": 1, "b*": 2, "C*": 2}, "sunlight_absorbed_by_an_opaque_piece_percent": 21, "daylight_through_a_10_nm_film_percent": 22, "width_of_hyperbolic_range_eV": 0.0, "absorption_of_a_small_sphere_in_water_um2_per_um3": {"400 to 700 nm": 11, "700 to 1350 nm": 2.7}, "mean_interband_ε2_from_800_to_2500_nm": 28}, "ground_state": {"method": "r²SCAN", "program": "dft", "energy_above_hull_meV_per_atom": 118, "magnetic_order": "none"}, "notes_on_the_results": {"notes": ["The free electrons' plasma energy is 7.90 eV (7.6 across c and 8.5 along c). The plasmon is given for light polarised along c, where the crystal conducts best. With the transitions between bands, the lowest plasmon lies at 12.09 eV, where that polarisation's ε₁ rises through zero and ε₂, with the free electrons' part, is 0.21.", "Up to 8 eV, the mean ε₂ of the transitions between bands has a local peak of 4.9 at 5.6 eV. For light polarised along c, the ε₂ of the transitions between bands is already over 1 at 0.3 eV, the lowest energy that is looked at, so no onset is given. A clear window, in which it stays under 1 just above the plasmon, is looked for only where the plasmon lies under 5 eV.", "At 633 nm, by axis, ε is −19 + 19i across c and −30 + 16i along c. Depending on the polarisation, it reflects 75% across c and 85% along c, a contrast of 10 points.", "The absorption of a small sphere of it in water has no strong, clear peak between 0.5 and 5 eV, but rises to 130 μm² per μm³ by 5 eV. The sphere's plasmon needs ε₁ near −3.5 and a small ε₂."]}, "run_times": {"this_property": ["r²SCAN single point with independent-particle optics (4 atoms, 588 k-points, 294-point k-mesh for the optics, 59 bands, k·p interpolation between the k-points): 36 s on 4 vCPUs (AMD EPYC)."]}}